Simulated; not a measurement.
{"property": "hyperfine couplings of a paramagnetic defect, as ESR and ENDOR would see them", "host": "rutile TiO₂", "formula": "TiO2", "defect": "Ni on a site of Ti", "symbol": "Ni_Ti", "charge": 1, "spin_S": "1/2", "method": "Every coupling is calculated by DFT, and not measured, in the plane-wave PAW program VASP 6.6.1 (a patched build), with the tensors as in Szász, Hornos, Marsman and Gali (Phys. Rev. B 88, 075202). Each is under its method's name: the screened hybrid HSE06; DD-PBE0, an unscreened hybrid with a share of 1/ε∞ = 0.143 of exact exchange (with ε∞ from r²SCAN in our DFT code); the meta-GGA r²SCAN; or the GGA PBEsol. With less exact exchange a trapped carrier tends to spread further. The cell has 144 sites, on r²SCAN's lattice from our DFT code, with the Γ point alone, a cutoff of 450 eV and the PAW files Ni_pv, O and Ti_sv. The starting structure and the spin came from an earlier search over sites, shapes and spins, in r²SCAN and HSE06 in our DFT code. HSE06 relaxed it at that spin, aiming at forces under 0.05 eV/Å. Each method was then made self-consistent at that one structure and spin, from HSE06's orbitals. The contact term includes VASP's perturbative term for the core's polarisation at Ni, O and Ti, which VASP finds with a GGA's potential in every method. The calculation is scalar-relativistic, with no spin–orbit coupling, and so has no g shift and no orbital term. It has no vibrations either. Nuclear spins, moments and abundances are from EasySpin's table, after Stone (IAEA INDC(NDS)-0658 and 0650).", "lab_check": "For transition-metal guests' own nuclei, the method missed its check against 28 measured couplings: HSE06's median error in a coupling's size was 39%, with 8 within 30%. DD-PBE0's was 39%, r²SCAN's 51% and PBEsol's 48%. Even the 16 d³ and d⁵ ions of V to Fe, which have little orbital moment, were all too small in size in HSE06, by 30 to 57%. The 5 d⁷ and d⁸ ions of Co, Ni and Cu, whose orbital term is left out, were all too large, by 15 to 216%. For nuclei other than transition-metal guests' own, the method passed its check against 73 measured couplings of 45 centres: HSE06's median error in a coupling's size was 7%, with 65 within 30%. DD-PBE0's was 7%, r²SCAN's 10% and PBEsol's 19%. HSE06's median error in 16 measured quadrupole couplings' sizes was 8%, and 58 of 71 centres had the point group of their source's model. Signs weren't checked, and many of the measured values were read from abstracts or from others' tables. Another 8 measured centres have no finished calculation.", "known_error": "In tests in HSE06 on a few centres, the largest coupling of the atom with the most spin changed by up to 7% in a cell twice as large (5 centres, in SiC, AlN, Si₃N₄ and HfO₂), by up to 3% with a higher cutoff and finer grids (9 centres), and by under 1% when relaxed further (10). In the first two of those tests, weaker couplings changed by up to 11% and 6%. All of those were at the Γ point. For five more centres in smaller cells of InGaZnO₄, In₂O₃ and ZnO, three of them at a mean-value point, the higher cutoff and finer grids changed none by over 4%. In narrower gaps the spin reaches further, and the errors are larger: for Se⁺ in Si, in PBEsol, 512 sites on a mesh changed the nearest Si's coupling by about 20%, and a weaker one by over a factor of two. Each PAW file was tested on a few small radicals or free ions, against all-electron X2C in PySCF in the same functional, with the coupling's operator by our own code. Each isotope below has VASP's error in a for the worst test with s-like spin, and for the worst with pure p or d spin, whose a comes from polarisation alone, where there was such a test. Those errors are percentages of the all-electron HSE06 value, and a positive one lies on the side away from zero. With p or d spin, much of r²SCAN's and PBEsol's difference from HSE06 in a is this error in the core's treatment, so b and the atoms' spins compare the functionals more fairly. The field gradients weren't tested in that way. Quadrupole couplings of B, Zn, Ga, Ge and In may be somewhat off. Searching 47 defects again, with three times the random moves, found a state that was over 0.1 eV lower at 5 of their 154 stable charges (3%), all in oxides.", "definitions": "Couplings are for H = S·A·I, with the state's whole spin S, and include the sign of the isotope's magnetic moment. The isotropic part a is the contact term. The axial part b is half of the dipolar principal value of largest size, so an axial tensor has a + 2b along its axis and a − b across it. At g = 2, 28.0 MHz splits a line by 1 mT. Vzz is the electric field gradient's principal value of largest size, and η is |Vxx − Vyy|/|Vzz|. In the methods other than HSE06, b and Vzz are from the principal values whose axes lie nearest to HSE06's. An atom's spin is the net spin, in electrons, of all the space that is nearer to it than to any other atom, so a vacancy's is shared among its neighbours. The parts by angular momentum are those within its PAW sphere, which misses much of a diffuse orbital and can take in some of a neighbour's. Places are in Å from the defect's middle. They and the axes are in the Cartesian frame of the primitive cell below. A small v is a vacancy.", "notes": ["In the search this charge was never the lowest, at any Fermi level in the gap, so it would be seen only out of equilibrium, as after light or irradiation.", "Another state, with S = 3/2, was relaxed too, and in HSE06 lies 0.07 eV above this one, which is too close to tell which is the ground state."], "structure_in_HSE06": {"in_words": "One Ni lies on a 6-fold site of Ti, with 6 O at 1.85 to 1.89 Å.", "atoms_as_element_x_y_z_spin": ["Ni 0.00 0.00 0.00 -0.03", "O 0.88 -0.88 -1.37 0.91", "O -0.86 0.86 1.40 -0.01", "O -1.30 -1.35 -0.04 0.03", "O -0.85 0.86 -1.44 0.01", "O 1.35 1.31 -0.01 0.02", "O 0.88 -0.88 1.41 0.00"]}, "spin_on_all_atoms_by_element": {"HSE06": {"Ni": -0.03, "O": 1.07, "Ti": -0.04}, "DD-PBE0": {"Ni": 0.01, "O": 1.05, "Ti": -0.05}, "r²SCAN": {"Ni": 0.02, "O": 1.05, "Ti": -0.07}, "PBEsol": {"Ni": 0.05, "O": 1.04, "Ti": -0.09}}, "isotopes": {"⁶¹Ni": {"I": "3/2", "γ/2π_MHz/T": -3.811, "Q_barn": 0.162, "natural_abundance_percent": 1.1399, "tests_on_radicals": {"with pure d spin": {"all_electron_a_in_HSE06_MHz": 123, "VASP's_error_percent": {"HSE06": -24, "r²SCAN": -6, "PBEsol": -15}}, "VASP's_error_in_b_in_HSE06_percent": 5}}, "¹⁷O": {"I": "5/2", "γ/2π_MHz/T": -5.774, "Q_barn": -0.0256, "natural_abundance_percent": 0.038, "tests_on_radicals": {"with s-like spin": {"all_electron_a_in_HSE06_MHz": -275, "VASP's_error_percent": {"HSE06": 3, "r²SCAN": 15, "PBEsol": 6}}, "with pure p spin": {"all_electron_a_in_HSE06_MHz": -58.8, "VASP's_error_percent": {"HSE06": 5, "r²SCAN": 69, "PBEsol": 19}}, "VASP's_error_in_b_in_HSE06_percent": 2}}, "⁴⁷Ti": {"I": "5/2", "γ/2π_MHz/T": -2.404, "Q_barn": 0.302, "natural_abundance_percent": 7.44, "tests_on_radicals": {"with pure d spin": {"all_electron_a_in_HSE06_MHz": 54.8, "VASP's_error_percent": {"HSE06": 21, "r²SCAN": -7}}, "with s-like spin": {"all_electron_a_in_HSE06_MHz": -40.1, "VASP's_error_percent": {"HSE06": -18, "r²SCAN": 28, "PBEsol": -20}}, "VASP's_error_in_b_in_HSE06_percent": 6}}}, "about_the_shells": "No symmetry was imposed on the runs. The approximate point group has those of the crystal's operations that keep the nearby atoms within 0.07 Å (0.2 Å in a flexible network, if its bonds match), and the main spins and their couplings within 15%, in HSE06 or on a mesh if one was run. Spins and tensors are averaged over it, since the supercell and its k-point often have less symmetry than the defect. Where they split like nuclei by more than that, the group found is too low. A shell is the nuclei of one element that lie about as far from the defect's middle and whose principal values match within about 5% of the largest, by symmetry or by chance. Its values are their mean, and its place, neighbours and axis are those of one of them. Only the defect's own atoms, those with the most spin and the most strongly coupled are given, and none that lies nearly as close to the defect's image in the next cell. The values are for one frozen structure, whose spin can be gathered on fewer atoms than ESR finds. A real centre that hops or tunnels between like distortions shows their average, and one on another of the host's sites may differ.", "approximate_point_group": "C1", "shells": [{"nucleus": "⁶¹Ni", "count": 1, "role": "the defect's own", "place_Å": "0.00 0.00 0.00", "from_the_nearest_atom_with_the_most_spin_Å": 1.85, "neighbours": "6 O at 1.85 to 1.89 Å", "spin_on_each_atom": {"HSE06": -0.025, "DD-PBE0": 0.005, "r²SCAN": 0.018, "PBEsol": 0.053}, "spin_in_its_sphere_in_HSE06": {"s": -0.003, "p": -0.005, "d": -0.02}, "isotropic_a_MHz": {"HSE06": 18.2, "DD-PBE0": 16.2, "r²SCAN": 17.7, "PBEsol": 11.8}, "core's_part_of_a_in_HSE06_MHz": -2.52, "axial_b_MHz": {"HSE06": -1.74, "DD-PBE0": -2.61, "r²SCAN": -3.06, "PBEsol": -4.44}, "principal_values_in_HSE06_MHz": [21.0, 18.9, 14.8], "axis_of_b_in_HSE06": "0.67 0.74 0.00", "quadrupole_coupling_eQVzz/h_MHz": {"HSE06": -6.65, "DD-PBE0": -6.38, "r²SCAN": -5.65, "PBEsol": -3.65}, "η_in_HSE06": 0.54}, {"nucleus": "¹⁷O", "count": 1, "role": "the one with the most spin in HSE06", "place_Å": "0.88 -0.88 -1.37", "neighbours": "1 Ni at 1.85 Å and 2 Ti at 2.19 to 2.24 Å", "spin_on_each_atom": {"HSE06": 0.913, "DD-PBE0": 0.827, "r²SCAN": 0.775, "PBEsol": 0.494}, "spin_in_its_sphere_in_HSE06": {"s": 0.013, "p": 0.74}, "isotropic_a_MHz": {"HSE06": -55.7, "DD-PBE0": -41.8, "r²SCAN": -93.6, "PBEsol": -17.5}, "core's_part_of_a_in_HSE06_MHz": 120, "axial_b_MHz": {"HSE06": -132, "DD-PBE0": -121, "r²SCAN": -114, "PBEsol": -69.8}, "principal_values_in_HSE06_MHz": [-319, 85.1, 66.8], "axis_of_b_in_HSE06": "0.71 0.70 0.00", "quadrupole_coupling_eQVzz/h_MHz": {"HSE06": -12.2, "DD-PBE0": -10.3, "r²SCAN": -9.08, "PBEsol": -2.14}, "η_in_HSE06": 0.78}, {"nucleus": "¹⁷O", "count": 1, "place_Å": "-1.30 -1.35 -0.04", "from_the_nearest_atom_with_the_most_spin_Å": 2.6, "neighbours": "1 Ni at 1.88 Å and 2 Ti at 1.90 to 2.10 Å", "spin_on_each_atom": {"HSE06": 0.029, "DD-PBE0": 0.028, "r²SCAN": 0.026, "PBEsol": 0.015}, "spin_in_its_sphere_in_HSE06": {"s": 0.001, "p": 0.026}, "isotropic_a_MHz": {"HSE06": -6.0, "DD-PBE0": -4.15, "r²SCAN": -4.85, "PBEsol": -1.18}, "core's_part_of_a_in_HSE06_MHz": 4.31, "axial_b_MHz": {"HSE06": -5.78, "DD-PBE0": -5.9, "r²SCAN": -5.41, "PBEsol": -3.25}, "principal_values_in_HSE06_MHz": [-17.6, -0.7, 0.26], "axis_of_b_in_HSE06": "0.92 0.05 -0.40", "quadrupole_coupling_eQVzz/h_MHz": {"HSE06": -7.51, "DD-PBE0": -7.28, "r²SCAN": -7.07, "PBEsol": -6.73}, "η_in_HSE06": 0.35}, {"nucleus": "¹⁷O", "count": 1, "place_Å": "1.35 1.31 -0.01", "from_the_nearest_atom_with_the_most_spin_Å": 2.62, "neighbours": "1 Ni at 1.88 Å and 2 Ti at 1.90 to 2.07 Å", "spin_on_each_atom": {"HSE06": 0.022, "DD-PBE0": 0.021, "r²SCAN": 0.02, "PBEsol": 0.013}, "spin_in_its_sphere_in_HSE06": {"s": 0.001, "p": 0.02}, "isotropic_a_MHz": {"HSE06": -5.74, "DD-PBE0": -3.9, "r²SCAN": -4.07, "PBEsol": -0.85}, "core's_part_of_a_in_HSE06_MHz": 3.29, "axial_b_MHz": {"HSE06": -4.6, "DD-PBE0": -4.72, "r²SCAN": -4.35, "PBEsol": -2.83}, "principal_values_in_HSE06_MHz": [-14.9, -1.55, -0.71], "axis_of_b_in_HSE06": "0.07 0.92 0.39", "quadrupole_coupling_eQVzz/h_MHz": {"HSE06": -7.29, "DD-PBE0": -7.1, "r²SCAN": -6.88, "PBEsol": -6.53}, "η_in_HSE06": 0.33}, {"nucleus": "¹⁷O", "count": 2, "place_Å": "1.41 1.34 -2.95", "from_the_nearest_atom_with_the_most_spin_Å": 2.78, "neighbours": "3 Ti at 1.89 to 2.05 Å", "spin_on_each_atom": {"HSE06": 0.021, "DD-PBE0": 0.027, "r²SCAN": 0.029, "PBEsol": 0.03}, "spin_in_its_sphere_in_HSE06": {"s": 0.001, "p": 0.019}, "isotropic_a_MHz": {"HSE06": -4.49, "DD-PBE0": -3.95, "r²SCAN": -5.55, "PBEsol": -2.48}, "core's_part_of_a_in_HSE06_MHz": 3.16, "axial_b_MHz": {"HSE06": -3.93, "DD-PBE0": -4.8, "r²SCAN": -5.07, "PBEsol": -4.86}, "principal_values_in_HSE06_MHz": [-12.4, -0.67, -0.45], "axis_of_b_in_HSE06": "-0.12 0.87 -0.49", "quadrupole_coupling_eQVzz/h_MHz": {"HSE06": 1.72, "DD-PBE0": 1.44, "r²SCAN": 1.31, "PBEsol": 0.87}, "η_in_HSE06": 0.85}, {"nucleus": "¹⁷O", "count": 1, "place_Å": "-0.86 0.86 1.40", "from_the_nearest_atom_with_the_most_spin_Å": 3.71, "neighbours": "1 Ni at 1.85 Å and 2 Ti at 1.93 to 2.00 Å", "spin_on_each_atom": {"HSE06": -0.013, "DD-PBE0": -0.005, "r²SCAN": 0.004, "PBEsol": 0.034}, "spin_in_its_sphere_in_HSE06": {"s": -0.001, "p": -0.011}, "isotropic_a_MHz": {"HSE06": 5.05, "DD-PBE0": 3.78, "r²SCAN": 2.69, "PBEsol": 1.02}, "core's_part_of_a_in_HSE06_MHz": -1.72, "axial_b_MHz": {"HSE06": 3.08, "DD-PBE0": 3.8, "r²SCAN": 4.27, "PBEsol": 5.22}, "principal_values_in_HSE06_MHz": [11.2, 3.19, 0.74], "axis_of_b_in_HSE06": "-0.44 0.38 0.82", "quadrupole_coupling_eQVzz/h_MHz": {"HSE06": -7.46, "DD-PBE0": -6.96, "r²SCAN": -6.55, "PBEsol": -5.34}, "η_in_HSE06": 0.47}, {"nucleus": "⁴⁷Ti", "count": 1, "place_Å": "-0.09 0.11 -3.07", "from_the_nearest_atom_with_the_most_spin_Å": 2.19, "neighbours": "6 O at 1.80 to 2.19 Å", "spin_on_each_atom": {"HSE06": -0.014, "DD-PBE0": -0.015, "r²SCAN": -0.016, "PBEsol": -0.013}, "spin_in_its_sphere_in_HSE06": {"s": -0.001, "p": -0.003, "d": -0.012}, "isotropic_a_MHz": {"HSE06": 2.51, "DD-PBE0": 2.29, "r²SCAN": 3.26, "PBEsol": 1.6}, "core's_part_of_a_in_HSE06_MHz": -0.66, "axial_b_MHz": {"HSE06": 0.15, "DD-PBE0": 0.12, "r²SCAN": 0.19, "PBEsol": 0.1}, "principal_values_in_HSE06_MHz": [2.8, 2.5, 2.22], "quadrupole_coupling_eQVzz/h_MHz": {"HSE06": 32.9, "DD-PBE0": 32.0, "r²SCAN": 31.7, "PBEsol": 29.4}, "η_in_HSE06": 0.39}, {"nucleus": "⁴⁷Ti", "count": 1, "place_Å": "2.45 -2.48 -1.50", "from_the_nearest_atom_with_the_most_spin_Å": 2.24, "neighbours": "6 O at 1.82 to 2.24 Å", "spin_on_each_atom": {"HSE06": -0.014, "DD-PBE0": -0.015, "r²SCAN": -0.016, "PBEsol": -0.013}, "spin_in_its_sphere_in_HSE06": {"s": -0.001, "p": -0.002, "d": -0.013}, "isotropic_a_MHz": {"HSE06": 2.03, "DD-PBE0": 1.76, "r²SCAN": 2.59, "PBEsol": 1.21}, "core's_part_of_a_in_HSE06_MHz": -0.67, "axial_b_MHz": {"HSE06": -0.08, "DD-PBE0": -0.08, "r²SCAN": -0.12, "PBEsol": -0.07}, "principal_values_in_HSE06_MHz": [2.12, 2.09, 1.88], "axis_of_b_in_HSE06": "-0.05 0.05 1.00", "quadrupole_coupling_eQVzz/h_MHz": {"HSE06": 23.8, "DD-PBE0": 21.4, "r²SCAN": 21.3, "PBEsol": 15.0}, "η_in_HSE06": 0.87}], "agreement_between_methods": {"about": "Each is against HSE06. The overlap is 1 − Σ|s − s′|/Σ(|s| + |s′|) over all atoms, and is 1 where their spins are the same. The counts and the mean are over the shells above that have a principal value of 5 MHz or more in HSE06, and the mean is of the changes' sizes, in the principal value whose axis lies nearest to that of HSE06's largest.", "DD-PBE0": {"overlap_of_the_atoms'_spins": 0.91, "shells_with_the_same_sign_of_a": "6 of 6", "same_strongest_shell": true, "mean_change_in_the_largest_principal_value_percent": 8}, "r²SCAN": {"overlap_of_the_atoms'_spins": 0.85, "shells_with_the_same_sign_of_a": "6 of 6", "same_strongest_shell": true, "mean_change_in_the_largest_principal_value_percent": 12}, "PBEsol": {"overlap_of_the_atoms'_spins": 0.58, "shells_with_the_same_sign_of_a": "6 of 6", "same_strongest_shell": true, "mean_change_in_the_largest_principal_value_percent": 31}}, "host_crystal": {"space_group": "P4_2/mnm", "primitive_cell_Å": ["0.0000 0.0000 2.9532", "4.5962 0.0000 0.0000", "0.0000 4.5962 0.0000"], "supercell_matrix": [[3, 0, 2], [-3, 2, 0], [-3, 0, 2]], "nearest_image_Å": 12.8}, "run_times": ["a rough start in PBEsol or PBEsol+U, an HSE06 relaxation, and the couplings in HSE06 and then in the three other methods, in VASP (144 atoms): 14,316 s on 16 vCPUs (Intel Xeon).", "a rough start in PBEsol or PBEsol+U and an HSE06 relaxation of the other state, in VASP (144 atoms): 12,458 s on 16 vCPUs (Intel Xeon)."]}